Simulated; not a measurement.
{"formula": "Cs6K3AlSb4", "space_group": "P6_3/mmc", "property": "surface energy and band edges", "of": {"face": "(0 0 0 1)", "terminations": ["half a plane of Cs, with Sb at 0.49 Å beneath it as cut", "half a plane of Cs, with K3AlSb3 at 2.38 Å beneath it as cut"]}, "method": {"name": "r²SCAN+rVV10 on a slab, with HSE06 for the band edges that are marked so", "program": "dft", "known_error": "In our tests on ten faces, ionisation energies were on average 0.4 eV off in HSE06 and 0.8 in r²SCAN, and up to 1.1 and 1.7 too low (MgO), and seven faces' affinities 0.3 and 0.4 eV off on average, and up to 0.9 and 1.2; the surface energy is untested."}, "notes": ["The band edges are the crystal's own, and leave out the face's states in the gap, which either side may hold.", "The cut leaves half of one plane on each side, and a face that ends in a whole plane can have very different values.", "The slab's two sides differ, so its energy and stress are their means, and any pair of numbers is in the order of the terminations.", "The slab is bare and stoichiometric. A learned potential (PET-OMat) chose its cut and starting positions, from which r²SCAN+rVV10 relaxed it, with its middle held. A reconstruction may have been missed.", "The values leave out spin–orbit coupling.", "The remaining notes are on the crystal's structure and ground state.", "Without spin–orbit coupling, a narrow gap in r²SCAN+rVV10 of a compound of Sb, Te, Hg or Tl can be too wide as well as too narrow."], "caution": "Some of these results are doubtful; see the notes after them.", "structure": {"cell": {"a": 10.948, "c": 11.463}, "sites": [["Cs", "12k", 0.2094, 0.4188, 0.5426], ["K", "6h", 0.1193, 0.2386, 0.25], ["Al", "2c", "1/3", "2/3", 0.25], ["Sb", "2a", 0, 0, 0], ["Sb", "6h", 0.4731, 0.9462, 0.25]], "relaxed_in": "r²SCAN+rVV10", "starting_structure": "a measured one from the Crystallography Open Database", "slab": {"atoms": 112, "thickness_A": 22.9, "surface_cell": {"a": 10.95, "b": 18.96, "gamma": 90.0}}}, "values": {"mean_surface_energy_J_per_m2": 0.38, "ionisation_energy_eV": [2.32, 2.16], "electron_affinity_eV": [1.2, 1.03], "ionisation_energy_hse06_eV": [2.48, 2.3], "electron_affinity_hse06_eV": [1.07, 0.88], "filled_surface_states_above_valence_top_eV": 0.18, "empty_surface_states_below_conduction_bottom_eV": 0.63, "mean_tensile_surface_stress_averaged_over_directions_N_per_m": 0.2, "outer_atoms_move_out_from_slab_middle_A": [{"Cs": -0.1}, {"Cs": {"least": -0.96, "greatest": 0.08}}]}, "ground_state": {"method": "r²SCAN+rVV10", "program": "dft", "energy_above_hull_meV_per_atom": 0, "magnetic_order": "none"}, "notes_on_the_results": {"notes": ["Relaxing moves Cs atoms by up to 2.5 Å, so the values are of a face that has rearranged, and may no longer end as it was cut.", "The slab has a gap of at most 0.4 eV, because its faces have states of their own or charge passes between them. Moments or a larger reconstruction could widen the gap and lower the energy.", "The cut breaks 13.0 Cs–Sb (4.00 to 4.19 Å) and 2.9 K–Sb (3.65 Å) bonds per nm², besides 7.2 Cs–K (3.76 to 4.19 Å), 6.3 Cs–Cs (4.07 to 4.75 Å) and 4.3 Cs–Al (4.10 Å) contacts, for the two new faces together."]}, "run_times": {"this_property": ["The learned potential PET-OMat, first guess at the structure, which DFT may not use (28 atoms): 8 s on 4 vCPUs (Intel Xeon).", "The learned potential PET-OMat, screening and relaxations of candidate slabs, 4 runs: from 2.0 min (at most 128 atoms, 1 face) to 7.5 min (at most 128 atoms, 12 faces) on 16 vCPUs, summing to 18 min.", "r²SCAN+rVV10 single point, 16 runs: from 19 s (56 atoms, 12 k-points) to 5.8 min (112 atoms, 15 k-points, cell with vacuum) on 16 vCPUs, summing to 38 min.", "r²SCAN+rVV10 single point, 5 runs: from 45 s (28 atoms, 12 k-points) to 95 s (56 atoms, 20 k-points) on 4 vCPUs, summing to 5.6 min.", "r²SCAN+rVV10 single point (140 atoms, 15 k-points, cell with vacuum): 16 min on 32 vCPUs (Intel Xeon).", "r²SCAN+rVV10 single point, 2 runs: 6 s (84 atoms, 6 k-points, cell with vacuum) and 6 s (28 atoms, 210 k-points) on one H100 GPU.", "r²SCAN+rVV10 relaxation in a fixed cell, 4 runs (cell with vacuum): from 42 s (56 atoms, 2 k-points, 6 steps) to 9.8 min (112 atoms, 6 k-points, 12 steps) on 16 vCPUs, summing to 19 min.", "r²SCAN+rVV10 relaxation in a fixed cell (112 atoms, 2 k-points, cell with vacuum, 6 steps): 9 s on one H100 GPU.", "r²SCAN+rVV10 relaxation in a fixed cell (168 atoms, 4 k-points, cell with vacuum, 5 steps): 5.1 min on 32 vCPUs (Intel Xeon).", "r²SCAN+rVV10 single point with band energies, 4 runs: from 10 s (28 atoms, 3×3×3 k-mesh, bands at 1 k-point) to 14 min (168 atoms, 4 k-points, bands at 10 k-points, cell with vacuum) on 16 vCPUs, summing to 36 min.", "r²SCAN+rVV10 single point with band energies (28 atoms, 2×2×2 k-mesh, bands at 1 k-point): 39 s on 4 vCPUs (Intel Xeon).", "HSE06 single point (28 atoms, 2×2×2 k-mesh): 20 s on 32 vCPUs (AMD EPYC).", "HSE06 single point, 3 runs (2 k-points, cell with vacuum): from 3.6 min (56 atoms) to 23 min (112 atoms) on 16 vCPUs (Intel Xeon), summing to 41 min.", "Together these used 52 vCPU-hours and 22 s of an H100.", "These runs were for 5 cuts of its faces together."]}}